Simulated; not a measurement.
{"formula": "Co2ZrSi", "space_group": "Cmcm", "property": "Bader charges", "method": {"name": "r²SCAN, with Bader's analysis of the density", "program": "our DFT code", "known_error": "In our tests on over 100 crystals, our DFT code's and VASP's mean charges of an element differed by 0.01 e in the median, and by about 0.3 e at most, in perchlorates, where our DFT code's match a calculation with all the electrons."}, "notes": ["A Bader charge is not an oxidation state: in a salt it's usually smaller, and in an alloy it also counts how the atoms share the space.", "Our own script averages the atoms' charges, and gives any maximum of the density on a bond between two like atoms of a non-metal or metalloid to those atoms.", "The remaining notes are on the crystal's structure and ground state.", "r²SCAN puts the magnetic metals Cr, Fe and Co too low in energy beside many of their compounds, so one that has been made can seem unstable, most of all where that element is among its competing phases.", "r²SCAN can choose the wrong magnetic order, or give one to a crystal that really has none."], "caution": "The crystal's structure or ground state is in some doubt; see the notes after the results.", "values": {"mean_charges_e": {"Co": -0.63, "Zr": 1.59, "Si": -0.33}, "mean_basin_volumes_Å3": {"Co": 14.2, "Zr": 13.2, "Si": 13.7}}, "structure": {"cell": {"a": 3.255, "b": 9.954, "c": 6.83}, "sites": [["Co", "8f", 0, 0.1425, 0.049], ["Zr", "4c", 0, 0.4605, 0.25], ["Si", "4c", 0, 0.7363, 0.25]], "relaxed_in": "r²SCAN", "starting_structure": "a calculated one from the Alexandria database"}, "ground_state": {"method": "r²SCAN", "program": "our DFT code", "energy_above_hull_meV_per_atom": 69, "magnetic_order": "antiferromagnetic"}, "notes_on_the_results": {"notes": ["The remaining notes are on the crystal's structure and ground state.", "Calculated moments can open a gap as narrow as this crystal's in one that is really a metal, as r²SCAN's do in TaSe₂, though a real gap may also be wider."]}, "run_times": {"this_property": ["Our DFT code, r²SCAN single point with Bader charges (8 atoms, 400 k-points, spin-polarised): 1.7 min on 4 vCPUs (AMD EPYC)."]}}